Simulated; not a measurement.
{"material": "P6₃/mmc BN(0001) on Fm-3m TaC(100)", "what": "A dielectric film's permittivity, and the inverse capacitance of its ideal interface, calculated in r²SCAN+rVV10", "check_against_measurements": "The interface capacitance from this method failed its check against measurements, so it is only an ideal, abrupt interface's and shouldn't be taken for a real device's. On six measured capacitors it did worse than guessing, being about 60 m²/F too low for two of amorphous Al₂O₃, for which sapphire stood in, and from 7 too low to 9 too high for the others. The permittivities were far better than guessing, but also missed the bars that were set beforehand: the static one through a few crystals with soft modes, and the electronic one narrowly.", "cell": {"method": "Both lattices are from r²SCAN+rVV10 in VASP, and the electrode is strained to fit the film. This is the pair's smallest fit, whose faces needn't be those that would grow. The learned potential PET-MAD, with D3's dispersion, relaxed 32 placings and chose the endings and how the two lie. r²SCAN+rVV10 in our DFT code then relaxed the stack to 0.01 eV/Å, within any symmetry that it nearly had, and with the electrode's last 3 Å held where that potential left it. The DFT runs have no spin. It wasn't searched for unstable modes, and nothing tests whether the two would react.", "film": {"bulk_lattice_lengths_A": [2.502, 2.502, 6.471], "atoms": 144, "thickness_between_outer_atoms_A": 23.0, "plane_at_the_interface_before_relaxing": "9 B and 9 N"}, "electrode": {"bulk_lattice_lengths_A": [4.455, 4.455, 4.455], "atoms": 50, "thickness_between_outer_atoms_A": 9.1, "plane_at_the_interface_before_relaxing": "5 Ta and 5 C", "strain_in_the_plane": "+1.1% and −2.7%"}, "shortest_distance_across": "3.14 Å, from the electrode's C to the film's B"}, "definitions": "The permittivity is along the film's normal. For a film of thickness t, 1/C per area is t/(ε ε₀) plus this one interface's inverse capacitance, and a capacitor's other interface adds its own. t counts from where the film would begin if all its atoms had the density of its middle, and each Å by which that plane is moved into the film adds 11.29/ε m²/F. A negative value only means that the film acts thinner than t. The added oxide thickness is the same quantity in Å of SiO₂. The electrode's imperfect screening is included. A small part of that, the Fermi level's rise within its bands, was worked out from its levels outside the program. Here t counts from 1.49 Å above the electrode's highest atom. Our DFT code's own output counts t from the input's dielectric_boundary, midway between the two sides, and lacks that small part, so it prints another value.", "with_relaxed_ions": {"method": "r²SCAN+rVV10, on 6×3 k-points with 0.15 eV of Gaussian smearing. A charged sheet over the film draws in 3×10¹² electrons per cm², and the values come from a straight line through the potential's change in the film. The ions relax in its field, at 0 K, with the film free along its normal and in shear but clamped in its plane. Constant forces cancel those that the first relaxation left.", "program": "Our DFT code (PAW, 500 eV)", "known_error": "The permittivity was a median of 4% from measurements at room temperature, on 39 crystals, but four of the five measured above 30 came out 18 to 110% too high. The inverse capacitance failed its check, and in trials on about 40 stacks a thicker film, a tighter relaxation or an electrode's finer k-mesh moved it by up to 0.8 m²/F, but for one that then fell into another structure.", "errors_from_the_lines_bend_and_any_leak_alone": {"permittivity": 0.001, "inverse_capacitance_m2_per_F": 0.02}, "static_permittivity": 3.27, "inverse_interface_capacitance_m2_per_F": 0.7, "added_oxide_thickness_A": 0.2}, "with_frozen_ions": {"method": "r²SCAN+rVV10, on 6×3 k-points with 0.15 eV of Gaussian smearing. A charged sheet over the film draws in 3×10¹² electrons per cm², and the values come from a straight line through the potential's change in the film. The ions are frozen.", "program": "Our DFT code (PAW, 500 eV)", "known_error": "The permittivity was 5% too high on average, against 36 measured crystals. This inverse capacitance wasn't compared with measurements. A k-mesh twice as fine moved it by up to 0.3 m²/F on ten electrodes. VASP repeated it within 0.5 on five of the six stacks that had a value in both codes.", "errors_from_the_lines_bend_and_any_leak_alone": {"permittivity": 0.0005, "inverse_capacitance_m2_per_F": 0.009}, "electronic_permittivity": 2.74, "inverse_interface_capacitance_m2_per_F": 1.7, "added_oxide_thickness_A": 0.6}, "bulk_crystal": {"method": "The dielectric response of the film's bulk crystal in r²SCAN+rVV10, along the film's normal, at 0 K and in a fixed cell", "program": "our DFT code", "known_error": "Against measurements, the electronic value was 5% too high on average (41 crystals). The static one was a median of 5% off (43), but up to 60% too high where a mode is soft, and over three times too high in rutile.", "pressure_at_this_lattice_GPa": -0.4, "static_permittivity": 3.34, "electronic_permittivity": 2.77}, "structure": {"about": "As relaxed above. The first 144 atoms are the film's.", "cell_in_the_plane_A": [[0.0, 4.334], [-11.26, -2.167]], "symbols": "B N B N B N B N B N B N B N B N B N B N B N B N B N B N B N B N B N B N B N B N B N B N B N B N B N B N B N B N B N B N B N B N B N B N B N B N B N B N B N B N B N B N B N B N B N B N B N B N B N B N B N B N B N B N B N B N B N B N B N B N B N B N B N B N B N B N B N B N B N B N B N B N Ta C Ta C Ta C Ta C Ta C Ta C Ta C Ta C Ta C Ta C Ta C Ta C Ta C Ta C Ta C Ta C Ta C Ta C Ta C Ta C Ta C Ta C Ta C Ta C Ta C", "positions_A": "-9.81 1.82 41.13; -8.56 1.10 41.13; -8.56 1.09 37.84; -9.81 1.81 37.84; -9.83 1.79 34.58; -8.58 1.07 34.58; -8.60 1.05 31.31; -9.85 1.78 31.31; -9.88 1.76 28.05; -8.63 1.04 28.05; -8.65 1.04 24.78; -9.90 1.76 24.78; -9.92 1.76 21.52; -8.67 1.04 21.52; -8.69 1.06 18.18; -9.94 1.78 18.25; -7.31 1.82 41.13; -6.05 1.10 41.13; -6.06 1.09 37.84; -7.31 1.81 37.84; -7.33 1.79 34.58; -6.08 1.07 34.58; -6.10 1.05 31.31; -7.35 1.78 31.31; -7.37 1.76 28.05; -6.12 1.04 28.05; -6.15 1.04 24.78; -7.40 1.76 24.78; -7.42 1.76 21.52; -6.17 1.04 21.52; -6.18 1.05 18.30; -7.43 1.78 18.22; -8.56 -0.35 41.13; -7.31 3.26 41.13; -7.31 3.25 37.84; -8.56 -0.36 37.84; -8.58 -0.37 34.58; -7.33 -1.10 34.58; -7.35 -1.11 31.31; -8.60 -0.39 31.31; -8.63 -0.40 28.05; -7.37 -1.13 28.05; -7.40 -1.13 24.78; -8.65 -0.41 24.78; -8.67 -0.40 21.52; -7.42 3.21 21.52; -7.43 -1.11 18.22; -8.69 -0.39 18.13; -4.80 1.82 41.13; -3.55 1.10 41.13; -3.56 1.09 37.84; -4.81 1.81 37.84; -4.82 1.79 34.58; -3.57 1.07 34.58; -3.59 1.05 31.31; -4.85 1.78 31.31; -4.87 1.76 28.05; -3.62 1.04 28.05; -3.65 1.04 24.78; -4.90 1.76 24.78; -4.92 1.76 21.52; -3.67 1.04 21.52; -3.69 1.06 18.19; -4.93 1.78 18.31; -6.05 -0.35 41.13; -4.80 3.26 41.13; -4.81 3.25 37.84; -6.06 -0.36 37.84; -6.08 -0.37 34.58; -4.82 3.24 34.58; -4.85 3.22 31.31; -6.10 -0.39 31.31; -6.12 -0.40 28.05; -4.87 3.21 28.05; -4.90 3.20 24.78; -6.15 -0.41 24.78; -6.17 -0.40 21.52; -4.92 3.21 21.52; -4.94 3.22 18.28; -6.19 -0.39 18.34; -2.30 1.82 41.13; -1.05 1.10 41.13; -1.06 1.09 37.84; -2.31 1.81 37.84; -2.32 1.79 34.58; -1.07 1.07 34.58; -1.09 1.05 31.31; -2.34 1.78 31.31; -2.37 1.76 28.05; -1.12 1.04 28.05; -1.14 1.04 24.78; -2.40 1.76 24.78; -2.42 1.76 21.52; -1.17 1.04 21.52; -1.17 1.05 18.26; -2.43 1.78 18.15; -3.55 3.98 41.13; -2.30 3.26 41.13; -2.31 3.25 37.84; -3.56 3.98 37.84; -3.57 3.96 34.58; -2.32 3.24 34.58; -2.34 3.22 31.31; -3.59 3.94 31.31; -3.62 3.93 28.05; -2.37 3.21 28.05; -2.40 3.20 24.78; -3.65 3.93 24.78; -3.67 3.93 21.52; -2.42 3.21 21.52; -2.43 3.23 18.18; -3.69 -0.39 18.17; -11.06 -0.35 41.13; -9.81 -1.07 41.13; -9.81 -1.08 37.84; 0.19 1.81 37.84; 0.18 1.79 34.58; -9.83 -1.10 34.58; -9.85 -1.11 31.31; 0.16 1.78 31.31; 0.13 1.76 28.05; -9.88 -1.13 28.05; -9.90 -1.13 24.78; 0.11 1.76 24.78; 0.08 1.76 21.52; -9.92 -1.13 21.52; -9.95 -1.11 18.24; 0.07 1.78 18.34; -1.05 3.98 41.13; -11.06 1.10 41.13; 0.19 3.25 37.84; -1.06 3.98 37.84; -1.07 3.96 34.58; 0.18 3.24 34.58; 0.16 3.22 31.31; -1.09 3.94 31.31; -1.12 3.93 28.05; 0.13 3.21 28.05; 0.11 3.20 24.78; -1.14 3.93 24.78; -1.17 3.93 21.52; 0.08 3.21 21.52; 0.07 3.22 18.30; -1.18 3.94 18.29; -11.03 1.76 6.23; -11.03 -0.41 6.00; -11.03 -0.41 8.37; -2.02 1.76 8.29; -11.03 1.76 10.55; -11.03 -0.41 10.59; -11.03 -0.41 12.83; -11.03 1.76 12.80; -11.03 1.76 14.92; -11.03 -0.41 15.13; -4.27 -0.40 6.23; -4.27 1.76 6.00; -4.27 1.76 8.37; -6.53 1.76 8.29; -4.27 -0.41 10.55; -4.27 1.76 10.59; -4.27 1.76 12.83; -4.27 -0.41 12.80; -4.26 -0.41 14.93; -4.27 1.76 15.12; -2.02 1.76 6.23; -2.02 3.93 6.00; -2.02 3.93 8.37; -4.27 -0.41 8.29; -2.02 1.76 10.55; -2.02 3.93 10.59; -2.02 3.93 12.83; -2.02 1.76 12.80; -2.03 1.76 14.93; -2.02 3.93 15.12; -8.78 -0.40 6.23; -8.78 1.76 6.00; -8.78 1.76 8.37; -11.03 1.76 8.29; -8.78 -0.41 10.55; -8.78 1.76 10.59; -8.78 1.76 12.83; -8.78 -0.41 12.80; -8.77 -0.41 14.93; -8.78 1.76 15.11; -6.53 1.76 6.23; -6.53 -0.41 6.00; -6.53 -0.41 8.37; -8.78 -0.41 8.29; -6.52 1.76 10.55; -6.53 -0.41 10.59; -6.52 -0.41 12.83; -6.53 1.76 12.80; -6.53 1.76 14.92; -6.53 -0.41 15.13"}, "run_times": ["structure search with the learned potential PET-MAD and D3 (194 atoms): 787 s on 16 vCPUs (AMD EPYC).", "r²SCAN+rVV10 relaxation of the stack in our DFT code (194 atoms): 995 s on 16 vCPUs (AMD EPYC).", "r²SCAN+rVV10 gating of the stack with frozen ions in our DFT code (194 atoms): 906 s on 16 vCPUs (AMD EPYC).", "r²SCAN+rVV10 gating of the stack with relaxed ions in our DFT code (194 atoms): 2,154 s on 32 vCPUs (AMD EPYC).", "r²SCAN+rVV10 dielectric response of the bulk crystal in our DFT code (4 atoms): 15 s on 16 vCPUs (AMD EPYC)."]}